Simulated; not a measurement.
{"formula": "Ag2ZnGeS4", "space_group": "I-4", "property": "surface energy and band edges", "of": {"face": "(0 0 1)", "terminations": ["Ag (out of AgZn), with 2 S at 1.33 Å beneath it as cut", "Zn (out of AgZn), with 2 S at 1.33 Å beneath it as cut"]}, "method": {"name": "r²SCAN on a slab", "program": "dft"}, "notes": ["The cut shares one plane's atoms unevenly between the two sides, and a face that ends in a whole plane can have very different values.", "The cut breaks 6.1 Ag–S (2.54 Å) and 6.1 Zn–S (2.33 Å) bonds per nm², for the two new faces together.", "The slab's two sides differ, so its energy and stress are their means, and any pair of numbers is in the order of the terminations.", "The slab is bare and stoichiometric. A learned potential (PET-OMat) chose its cut.", "The remaining notes are on the crystal's structure and ground state.", "r²SCAN puts Cu's and Ag's filled d levels too high, so such a compound's gap is typically 0.6 to 1.1 eV too narrow, and can close."], "caution": "Some of these results are doubtful; see the notes after them.", "structure": {"cell": {"a": 5.743, "c": 10.414}, "sites": [["Ag", "2a", 0, 0, 0], ["Ag", "2c", 0, 0.5, 0.25], ["Zn", "2b", 0, 0, 0.5], ["Ge", "2d", 0, 0.5, 0.75], ["S", "8g", 0.2101, 0.2598, 0.6275]], "relaxed_in": "r²SCAN", "starting_structure": "a calculated one from the Materials Project", "slab": {"atoms": 32, "thickness_A": 20.8, "surface_cell": {"a": 5.74, "b": 5.74, "gamma": 90.0}}}, "values": {"mean_surface_energy_J_per_m2": null, "ionisation_energy_eV": null, "electron_affinity_eV": null}, "ground_state": {"method": "r²SCAN", "program": "dft", "energy_above_hull_meV_per_atom": 0, "magnetic_order": "none"}, "notes_on_the_results": {"notes": ["As cut, the slab has an electric field inside, from a polar cut or from charge that passes between its sides, and it wasn't relaxed. Another termination of this face needn't have one. Such a field tilts a slab's levels, and makes its energy depend on its thickness. So its figures are unreliable, and none is given as a value."], "on_the_method": {"known_error": "None applies, since it gives no value."}}, "run_times": {"this_property": ["The learned potential PET-OMat, first guess at the structure, which DFT may not use (8 atoms): 10 s on 4 vCPUs (AMD EPYC).", "The learned potential PET-OMat, screening and relaxations of candidate slabs, 5 runs (at most 128 atoms): from 43 s (1 face) to 7.5 min (14 faces) on 16 vCPUs, summing to 13 min.", "r²SCAN single point, 27 runs: from 16 s (48 atoms, 4 k-points, cell with vacuum) to 8.3 min (96 atoms, 35 k-points, cell with vacuum) on 16 vCPUs, summing to 42 min.", "r²SCAN single point, 10 runs: from 9 s (8 atoms, 96 k-points) to 28 s (32 atoms, 4 k-points, cell with vacuum) on 4 vCPUs (AMD EPYC), summing to 2.3 min.", "r²SCAN relaxation in a fixed cell, 4 runs (cell with vacuum): from 34 s (32 atoms, 6 k-points, 7 steps) to 92 s (80 atoms, 4 k-points, 7 steps) on 16 vCPUs (AMD EPYC), summing to 3.4 min.", "r²SCAN single point with band energies, 2 runs (cell with vacuum): 96 s (48 atoms, 12 k-points, bands at 20 k-points) and 1.9 min (80 atoms, 6 k-points, bands at 14 k-points) on 16 vCPUs (AMD EPYC).", "r²SCAN single point with band energies, 2 runs (8 atoms, bands at 1 k-point): 6 s (4×4×4 k-mesh) and 8 s (5×5×5 k-mesh) on 4 vCPUs (AMD EPYC).", "HSE06 single point with band energies (8 atoms, 5×5×5 k-mesh, bands at 2 k-points): 30 s on 16 vCPUs (AMD EPYC).", "HSE06 single point, 2 runs (4 k-points, cell with vacuum): 7.1 min (32 atoms) and 60 min (48 atoms) on 16 vCPUs.", "Together these used 35 vCPU-hours.", "These runs were for 9 cuts of its faces together."]}}